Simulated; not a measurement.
{"formula": "Au2P2S6", "space_group": "C2/m", "property": "band gap", "method": {"name": "HSE06, without phonons or spin–orbit coupling, but for the values that name the coupling", "program": "dft", "known_error": "In our tests HSE06 closed several narrow gaps, of up to 0.3 eV, and an optical one of 0.75 eV. A zero can also be false where the real crystal has a lower symmetry."}, "notes": ["The calculation keeps the crystal's symmetry, so it could miss a gap that needs orbitals or charges to order, or atoms to pair."], "caution": "The crystal's structure or ground state is in some doubt; see the notes after the results.", "values": {"band_gap_eV": 0.0, "band_gap_with_spin_orbit_eV": 0.0}, "structure": {"cell": {"a": 6.427, "b": 10.285, "c": 7.199, "beta": 114.42}, "sites": [["Au", "4g", 0, 0.1827, 0], ["P", "4i", 0.4599, 0, 0.8314], ["S", "4i", 0.2375, 0, 0.2117], ["S", "8j", 0.2155, 0.3366, 0.2775]], "relaxed_in": "r²SCAN+rVV10", "starting_structure": "a calculated one from the Open Quantum Materials Database"}, "ground_state": {"method": "r²SCAN+rVV10", "program": "dft", "energy_above_hull_meV_per_atom": 38, "band_gap_eV": 0.0, "band_gap_with_spin_orbit_eV": 0.0, "magnetic_order": "none"}, "notes_on_the_results": {"notes": ["The bands touch, cross or nearly do, so any gap is under 0.05 eV.", "The band edges aren't followed once the gap has closed, so how far the bands overlap or have crossed is unknown.", "When HSE06 is made self-consistent with spin–orbit coupling, any gap is still under 0.05 eV.", "The remaining notes are on the crystal's structure and ground state.", "The ground state's bands, in r²SCAN+rVV10, touch or overlap only slightly, and that functional can close a real gap."]}, "run_times": {"this_property": ["HSE06 single point with band energies (10 atoms, 84 k-points, bands at 6 k-points): 22 s on 16 vCPUs (AMD EPYC).", "HSE06+SOC single point with band energies (10 atoms, 84 k-points, bands at 3 k-points): 2.6 min on 16 vCPUs (AMD EPYC).", "Together these used 48 vCPU-minutes."]}}